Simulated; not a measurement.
{"material": "amorphous Be₂Ga₂O₅ on InP", "family": "amorphous insulators on silicon, germanium and other cubic channels", "design": {"channel": "InP", "host": "Be", "guest": "Ga", "share": 0.5, "nitrogen": 0}, "what": "one periodic stack of amorphous Be₂Ga₂O₅ and InP(001), with two interfaces", "formula": "Be42Ga42In48O117P40", "method": "A stack is periodic, with two abrupt interfaces on InP(001), and has no native oxide, interlayer, hydrogen or fixed charge. Both of the channel's faces end in In. The insulator has just enough extra anions to take the electrons of the faces' cut bonds. The insulator was melted and quenched between the faces by the learned potential PET-MAD, with every mass set to 25 u, under restraints that keep the channel whole, its back bonds free of anions, the anions apart and the film unpolarised. Then r²SCAN relaxed it for up to about eight steps at one k-point, with the channel's inner planes held, and lined up the two sides by the potentials at their atoms. The insulator's edges are medians over 6 cells of the glass alone, which PET-MAD quenched and r²SCAN relaxed. They are from PBE0 with 1/ε∞ of exact exchange, in one snapshot of PET-MAD's zero-point and 300 K vibrations. The channel's edges are HSE06's at r²SCAN's lattice, with the valence edge raised as spin–orbit coupling raises r²SCAN's. The code is our DFT code, but for the channel's lattice and spin–orbit shift and the glass's ε∞, which are VASP's.", "check_against_measurements": {"summary": "This method failed its check, against internal photoemission from one group on 12 channels and photoemission from seven groups on silicon. Between channels, a change in the insulator's conduction edge over the channel's valence edge was 0.68 eV off (root mean square), where 0.5 was allowed and predicting no change gives 0.70. A change of insulator was 0.69 eV off for electrons, against 0.64, and 0.87 for holes, against 0.92. Without silica, both were about twice as far off as predicting no change. Against internal photoemission, the conduction edges of insulators other than silica lay 0.5 eV too low on silicon, on average, and 0.5 eV too high on germanium. Barriers for holes were 0.7 eV too high on average, and Al₂O₃'s and HfO₂'s on silicon 0.9 to 2.3 eV too high. Nine of the alloy channels weren't compared, SiGe among them. The channel's gap, which the barrier for electrons subtracts, is unchecked, as are the density, the permittivity and the bonds.", "properties": {}}, "caveats": ["The potential feels no long-range field, and it sets where the ions near the interface end up, and so the interface's dipole. Melting eight pairs again in r²SCAN moved their mean barriers by up to 0.7 eV, and the standard errors leave that out.", "A stack has a gap if r²SCAN gives it over 0.3 eV at its one k-point. The others are averaged in, and the mean is unsound if they are the majority.", "By our own rule, a cell is partly crystallised if its cations' strongest Bragg peak is over half a perfect crystal's. Glassy ones have 0.15 to 0.4 of it, and some lie between.", "The hybrid's gaps of these glasses can miss those of real films by about 2 eV either way. Silica's is 9.9 eV against a measured 8.9 (Afanas'ev and Stesmans, 2000)."], "this_stack": {"electron_barrier_ev": 1.2, "hole_barrier_ev": 3.43, "r2scan_gap_at_one_k_point_ev": 1.568}, "mean_of_all_stacks": {"electron_barrier_ev": 1.495, "hole_barrier_ev": 3.135, "percent_with_a_gap": 100.0}, "partly_crystallised": false, "strongest_bragg_peak_of_the_cations": 0.112, "mean_atom_of_the_channel_faces": {"bonds_to_insulator_anions": 2.5, "bonds_to_insulator_cations": 0.312, "bonds_along_the_face": 0.0, "share_with_under_four_bonds": 0.0}, "largest_force_left_ev_angstrom": 0.077, "quench_ps": 14.4, "structure_from_learned_potential": {"lattice_angstrom": [[11.81, 0.0, 0.0], [0.0, 11.81, 0.0], [0.0, 0.0, 33.347]], "sites_fractional": [["In", 0.993, 0.0134, 0.4512], ["In", 0.2407, 0.2508, 0.4453], ["In", 0.0103, 0.534, 0.4427], ["In", 0.2499, 0.7508, 0.438], ["In", 0.4808, 0.0066, 0.4451], ["In", 0.7195, 0.2222, 0.4448], ["In", 0.4499, 0.4868, 0.4408], ["In", 0.747, 0.7789, 0.4345], ["P", 0.1211, 0.3827, 0.4008], ["P", 0.3673, 0.1323, 0.3997], ["P", 0.1159, 0.8848, 0.4022], ["P", 0.3689, 0.6247, 0.3926], ["P", 0.6128, 0.3724, 0.4026], ["P", 0.873, 0.1299, 0.4011], ["P", 0.611, 0.8914, 0.3944], ["P", 0.8685, 0.6317, 0.3978], ["In", 0.9993, 0.2521, 0.356], ["In", 0.2458, 0.9989, 0.3558], ["In", 0.0005, 0.7543, 0.3551], ["In", 0.2436, 0.4937, 0.3524], ["In", 0.4997, 0.2497, 0.3544], ["In", 0.7536, 0.0048, 0.3542], ["In", 0.5026, 0.7518, 0.3526], ["In", 0.7452, 0.4944, 0.3564], ["P", 0.125, 0.125, 0.3099], ["P", 0.375, 0.375, 0.3099], ["P", 0.125, 0.625, 0.3099], ["P", 0.375, 0.875, 0.3099], ["P", 0.625, 0.125, 0.3099], ["P", 0.875, 0.375, 0.3099], ["P", 0.625, 0.625, 0.3099], ["P", 0.875, 0.875, 0.3099], ["In", 0.0, 0.0, 0.2656], ["In", 0.25, 0.25, 0.2656], ["In", 0.0, 0.5, 0.2656], ["In", 0.25, 0.75, 0.2656], ["In", 0.5, 0.0, 0.2656], ["In", 0.75, 0.25, 0.2656], ["In", 0.5, 0.5, 0.2656], ["In", 0.75, 0.75, 0.2656], ["P", 0.125, 0.375, 0.2213], ["P", 0.375, 0.125, 0.2213], ["P", 0.125, 0.875, 0.2213], ["P", 0.375, 0.625, 0.2213], ["P", 0.625, 0.375, 0.2213], ["P", 0.875, 0.125, 0.2213], ["P", 0.625, 0.875, 0.2213], ["P", 0.875, 0.625, 0.2213], ["In", 0.0, 0.25, 0.1771], ["In", 0.25, 0.0, 0.1771], ["In", 0.0, 0.75, 0.1771], ["In", 0.25, 0.5, 0.1771], ["In", 0.5, 0.25, 0.1771], ["In", 0.75, 0.0, 0.1771], ["In", 0.5, 0.75, 0.1771], ["In", 0.75, 0.5, 0.1771], ["P", 0.125, 0.125, 0.1328], ["P", 0.375, 0.375, 0.1328], ["P", 0.125, 0.625, 0.1328], ["P", 0.375, 0.875, 0.1328], ["P", 0.625, 0.125, 0.1328], ["P", 0.875, 0.375, 0.1328], ["P", 0.625, 0.625, 0.1328], ["P", 0.875, 0.875, 0.1328], ["In", 0.0058, 0.9962, 0.0876], ["In", 0.2569, 0.2444, 0.0892], ["In", 0.9982, 0.507, 0.0881], ["In", 0.2495, 0.742, 0.0854], ["In", 0.4955, 0.0074, 0.09], ["In", 0.7482, 0.2562, 0.0858], ["In", 0.4999, 0.4979, 0.0859], ["In", 0.7557, 0.7451, 0.0899], ["P", 0.143, 0.3852, 0.049], ["P", 0.3941, 0.1431, 0.0423], ["P", 0.1259, 0.872, 0.0385], ["P", 0.3683, 0.6103, 0.0379], ["P", 0.6356, 0.3912, 0.0386], ["P", 0.8888, 0.1323, 0.0441], ["P", 0.6267, 0.8785, 0.0525], ["P", 0.8885, 0.6424, 0.0439], ["In", 0.0042, 0.2847, 0.0056], ["In", 0.2834, 0.9906, 0.0077], ["In", 0.9675, 0.7966, 0.9872], ["In", 0.2701, 0.4449, 0.9892], ["In", 0.5394, 0.2642, 0.9867], ["In", 0.7484, 0.0075, 0.0097], ["In", 0.5067, 0.7495, 0.0093], ["In", 0.7663, 0.5324, 0.9937], ["O", 0.3433, 0.5179, 0.6263], ["O", 0.743, 0.4163, 0.5569], ["O", 0.2784, 0.213, 0.9033], ["O", 0.9059, 0.6701, 0.8696], ["Ga", 0.3089, 0.9867, 0.7158], ["Be", 0.4688, 0.384, 0.5119], ["Ga", 0.0319, 0.5584, 0.7002], ["Ga", 0.6423, 0.0599, 0.7751], ["Be", 0.5039, 0.4933, 0.8493], ["Be", 0.8275, 0.9353, 0.5029], ["Be", 0.3762, 0.8205, 0.6465], ["O", 0.96, 0.4183, 0.8349], ["O", 0.1273, 0.132, 0.471], ["O", 0.562, 0.9305, 0.7745], ["Ga", 0.9516, 0.4676, 0.6137], ["Be", 0.177, 0.2014, 0.9372], ["O", 0.9964, 0.5869, 0.7855], ["O", 0.6027, 0.1339, 0.663], ["Be", 0.6988, 0.8554, 0.6592], ["O", 0.5238, 0.2638, 0.523], ["Be", 0.783, 0.5384, 0.7136], ["O", 0.6189, 0.3161, 0.9293], ["Be", 0.714, 0.1569, 0.8342], ["O", 0.0446, 0.4206, 0.7262], ["O", 0.7118, 0.9069, 0.5271], ["O", 0.9548, 0.0547, 0.6599], ["O", 0.2105, 0.5006, 0.9351], ["O", 0.7072, 0.1337, 0.7343], ["O", 0.8623, 0.8738, 0.4648], ["O", 0.4328, 0.0096, 0.8376], ["O", 0.6966, 0.5309, 0.7478], ["O", 0.222, 0.0784, 0.956], ["O", 0.1623, 0.0271, 0.7078], ["Ga", 0.4604, 0.4524, 0.5955], ["O", 0.4714, 0.2506, 0.8662], ["O", 0.451, 0.0783, 0.9216], ["O", 0.1734, 0.1901, 0.8225], ["Be", 0.0634, 0.4369, 0.5255], ["O", 0.1816, 0.4054, 0.7961], ["Ga", 0.5785, 0.6596, 0.6458], ["Be", 0.4672, 0.9171, 0.8077], ["O", 0.8434, 0.5772, 0.6144], ["Ga", 0.4135, 0.1578, 0.541], ["Ga", 0.6854, 0.6422, 0.7914], ["Ga", 0.6575, 0.2783, 0.5518], ["Ga", 0.0254, 0.4219, 0.7822], ["Ga", 0.9104, 0.9561, 0.6193], ["Ga", 0.2196, 0.4591, 0.8462], ["O", 0.3545, 0.613, 0.7563], ["O", 0.618, 0.0997, 0.9802], ["O", 0.1274, 0.3045, 0.9586], ["O", 0.6429, 0.0745, 0.4662], ["Be", 0.1084, 0.8909, 0.8256], ["Be", 0.9345, 0.1062, 0.5461], ["O", 0.5673, 0.4157, 0.8157], ["Ga", 0.9358, 0.5985, 0.9182], ["O", 0.0404, 0.8946, 0.9353], ["O", 0.3901, 0.9533, 0.6657], ["O", 0.4916, 0.7789, 0.6263], ["O", 0.0597, 0.8964, 0.6181], ["Be", 0.6454, 0.7865, 0.5322], ["O", 0.693, 0.7134, 0.8908], ["O", 0.2201, 0.9517, 0.8114], ["O", 0.1493, 0.3579, 0.8795], ["Be", 0.3355, 0.0154, 0.6174], ["O", 0.3261, 0.8809, 0.6001], ["Ga", 0.7297, 0.245, 0.9021], ["O", 0.3776, 0.2789, 0.7745], ["O", 0.9117, 0.0362, 0.5082], ["O", 0.2958, 0.8528, 0.7415], ["Be", 0.1676, 0.6014, 0.9118], ["O", 0.8749, 0.3822, 0.9868], ["O", 0.8576, 0.6796, 0.9551], ["O", 0.609, 0.7298, 0.4797], ["O", 0.8785, 0.3197, 0.7786], ["O", 0.1832, 0.6033, 0.8643], ["O", 0.3201, 0.7134, 0.6701], ["O", 0.1724, 0.979, 0.5397], ["Be", 0.6105, 0.6284, 0.8744], ["Be", 0.1411, 0.3336, 0.7127], ["O", 0.0797, 0.1494, 0.9015], ["Be", 0.799, 0.6148, 0.6585], ["Ga", 0.2093, 0.6234, 0.5164], ["O", 0.3787, 0.2256, 0.6674], ["Ga", 0.9354, 0.2146, 0.6611], ["O", 0.5658, 0.3165, 0.7108], ["Ga", 0.622, 0.0365, 0.5197], ["Ga", 0.5958, 0.472, 0.7079], ["Ga", 0.1066, 0.0104, 0.6561], ["Be", 0.7152, 0.966, 0.8953], ["Ga", 0.5286, 0.0145, 0.6875], ["O", 0.8752, 0.2544, 0.9178], ["O", 0.7827, 0.523, 0.4761], ["Be", 0.3774, 0.5962, 0.6622], ["O", 0.1734, 0.3196, 0.6061], ["O", 0.7531, 0.5309, 0.8244], ["O", 0.9425, 0.3092, 0.6191], ["O", 0.3907, 0.8131, 0.8087], ["O", 0.0099, 0.4247, 0.5658], ["O", 0.3466, 0.6534, 0.4902], ["Be", 0.5954, 0.8415, 0.7417], ["O", 0.7475, 0.2945, 0.8455], ["Ga", 0.2016, 0.4532, 0.6345], ["Ga", 0.8468, 0.9212, 0.8222], ["O", 0.6221, 0.8929, 0.6978], ["Ga", 0.6588, 0.5863, 0.4974], ["Ga", 0.2232, 0.2335, 0.6504], ["O", 0.2308, 0.3795, 0.6819], ["Be", 0.649, 0.4453, 0.9185], ["Ga", 0.1286, 0.0037, 0.9163], ["O", 0.3921, 0.423, 0.5486], ["O", 0.5917, 0.1651, 0.811], ["Be", 0.3189, 0.0872, 0.9172], ["Be", 0.1729, 0.2298, 0.8693], ["O", 0.4356, 0.081, 0.728], ["O", 0.8848, 0.6054, 0.6971], ["Ga", 0.4199, 0.2453, 0.7221], ["Be", 0.4458, 0.8191, 0.5849], ["Ga", 0.513, 0.1029, 0.8712], ["Be", 0.2887, 0.3784, 0.523], ["O", 0.7516, 0.9384, 0.6266], ["O", 0.7629, 0.2676, 0.5039], ["Be", 0.1563, 0.714, 0.843], ["Be", 0.1124, 0.4047, 0.9232], ["O", 0.2767, 0.2264, 0.5278], ["Be", 0.6936, 0.4118, 0.8268], ["O", 0.5443, 0.6283, 0.8296], ["Ga", 0.9051, 0.5626, 0.8307], ["O", 0.7156, 0.5086, 0.6739], ["O", 0.2618, 0.9961, 0.8884], ["O", 0.3739, 0.4453, 0.8602], ["Ga", 0.4957, 0.2036, 0.6301], ["Ga", 0.8539, 0.2033, 0.7446], ["O", 0.188, 0.4664, 0.5209], ["Be", 0.2997, 0.9897, 0.845], ["O", 0.8079, 0.8964, 0.8748], ["O", 0.1779, 0.7164, 0.5579], ["O", 0.0818, 0.2209, 0.6826], ["Be", 0.2276, 0.275, 0.7858], ["Ga", 0.7202, 0.5549, 0.5817], ["O", 0.0328, 0.1925, 0.5536], ["O", 0.3879, 0.8595, 0.4592], ["Be", 0.7417, 0.0389, 0.5918], ["Be", 0.067, 0.796, 0.9068], ["O", 0.8663, 0.0618, 0.5824], ["Be", 0.9637, 0.2019, 0.8886], ["O", 0.5538, 0.3236, 0.6029], ["Ga", 0.4529, 0.7649, 0.4956], ["O", 0.6789, 0.0986, 0.8803], ["Ga", 0.0378, 0.1162, 0.8079], ["O", 0.7047, 0.6665, 0.5437], ["Be", 0.6742, 0.2144, 0.6972], ["Ga", 0.7206, 0.7705, 0.944], ["O", 0.8149, 0.8824, 0.9735], ["O", 0.1609, 0.7496, 0.7977], ["O", 0.1105, 0.818, 0.865], ["Be", 0.2678, 0.8439, 0.7894], ["O", 0.4248, 0.8964, 0.9814], ["O", 0.0678, 0.5306, 0.6453], ["O", 0.6362, 0.9097, 0.9263], ["O", 0.9869, 0.4557, 0.9224], ["O", 0.4658, 0.0333, 0.5127], ["O", 0.6604, 0.1191, 0.5666], ["O", 0.5847, 0.722, 0.7572], ["O", 0.1877, 0.2388, 0.7431], ["O", 0.4201, 0.1059, 0.595], ["O", 0.7811, 0.7693, 0.8127], ["Ga", 0.833, 0.4074, 0.5079], ["O", 0.8141, 0.2527, 0.6921], ["Be", 0.8844, 0.3067, 0.827], ["O", 0.9977, 0.9603, 0.8151], ["O", 0.0758, 0.6817, 0.9286], ["Ga", 0.5298, 0.9874, 0.9562], ["Be", 0.7925, 0.7568, 0.8637], ["Ga", 0.4877, 0.2863, 0.8124], ["O", 0.7164, 0.7257, 0.6546], ["O", 0.122, 0.6647, 0.7255], ["O", 0.6351, 0.6741, 0.9761], ["Be", 0.1046, 0.1476, 0.7256], ["O", 0.9808, 0.4212, 0.4904], ["O", 0.2213, 0.0819, 0.6291], ["O", 0.9394, 0.1907, 0.8432], ["Ga", 0.1779, 0.8621, 0.5737], ["O", 0.5747, 0.5111, 0.8896], ["Be", 0.0887, 0.6705, 0.7711], ["Ga", 0.1525, 0.1251, 0.5263], ["O", 0.7702, 0.4757, 0.9305], ["O", 0.992, 0.1281, 0.7531], ["Ga", 0.2749, 0.7055, 0.7233], ["Ga", 0.382, 0.3358, 0.9023], ["Be", 0.0448, 0.2978, 0.5843], ["O", 0.7716, 0.0532, 0.8072], ["O", 0.4948, 0.5725, 0.6819], ["O", 0.5104, 0.8024, 0.5454], ["O", 0.125, 0.649, 0.4689], ["Ga", 0.4529, 0.6847, 0.7882], ["O", 0.3576, 0.368, 0.4762], ["O", 0.5433, 0.4855, 0.4941], ["Be", 0.8784, 0.3888, 0.9394], ["O", 0.5748, 0.5604, 0.6019], ["O", 0.4016, 0.3549, 0.9577]]}, "structure_after_r2scan": {"lattice_angstrom": [[11.81, 0.0, 0.0], [0.0, 11.81, 0.0], [0.0, 0.0, 33.347]], "sites_fractional": [["In", 0.9935, 0.0046, 0.4506], ["In", 0.2438, 0.2447, 0.449], ["In", 0.0094, 0.5294, 0.4429], ["In", 0.2543, 0.7479, 0.4386], ["In", 0.486, 0.0044, 0.4433], ["In", 0.7256, 0.216, 0.4456], ["In", 0.4628, 0.4786, 0.4376], ["In", 0.7472, 0.7771, 0.4342], ["P", 0.1239, 0.378, 0.403], ["P", 0.3678, 0.1326, 0.4004], ["P", 0.1196, 0.8811, 0.4024], ["P", 0.3723, 0.6222, 0.3936], ["P", 0.6205, 0.3658, 0.402], ["P", 0.8777, 0.1274, 0.4014], ["P", 0.6129, 0.8894, 0.3937], ["P", 0.8688, 0.6296, 0.3981], ["In", 0.0017, 0.2531, 0.356], ["In", 0.2469, 0.9991, 0.3558], ["In", 0.0012, 0.7534, 0.355], ["In", 0.2435, 0.4926, 0.3532], ["In", 0.4991, 0.2485, 0.3541], ["In", 0.755, 0.0054, 0.3539], ["In", 0.5017, 0.7504, 0.3523], ["In", 0.7466, 0.4949, 0.3555], ["P", 0.125, 0.125, 0.3099], ["P", 0.375, 0.375, 0.3099], ["P", 0.125, 0.625, 0.3099], ["P", 0.375, 0.875, 0.3099], ["P", 0.625, 0.125, 0.3099], ["P", 0.875, 0.375, 0.3099], ["P", 0.625, 0.625, 0.3099], ["P", 0.875, 0.875, 0.3099], ["In", 0.0, 0.0, 0.2656], ["In", 0.25, 0.25, 0.2656], ["In", 0.0, 0.5, 0.2656], ["In", 0.25, 0.75, 0.2656], ["In", 0.5, 0.0, 0.2656], ["In", 0.75, 0.25, 0.2656], ["In", 0.5, 0.5, 0.2656], ["In", 0.75, 0.75, 0.2656], ["P", 0.125, 0.375, 0.2213], ["P", 0.375, 0.125, 0.2213], ["P", 0.125, 0.875, 0.2213], ["P", 0.375, 0.625, 0.2213], ["P", 0.625, 0.375, 0.2213], ["P", 0.875, 0.125, 0.2213], ["P", 0.625, 0.875, 0.2213], ["P", 0.875, 0.625, 0.2213], ["In", 0.0, 0.25, 0.1771], ["In", 0.25, 0.0, 0.1771], ["In", 0.0, 0.75, 0.1771], ["In", 0.25, 0.5, 0.1771], ["In", 0.5, 0.25, 0.1771], ["In", 0.75, 0.0, 0.1771], ["In", 0.5, 0.75, 0.1771], ["In", 0.75, 0.5, 0.1771], ["P", 0.125, 0.125, 0.1328], ["P", 0.375, 0.375, 0.1328], ["P", 0.125, 0.625, 0.1328], ["P", 0.375, 0.875, 0.1328], ["P", 0.625, 0.125, 0.1328], ["P", 0.875, 0.375, 0.1328], ["P", 0.625, 0.625, 0.1328], ["P", 0.875, 0.875, 0.1328], ["In", 0.0058, 0.9951, 0.0876], ["In", 0.2555, 0.2454, 0.089], ["In", 0.9981, 0.5074, 0.0883], ["In", 0.2477, 0.7429, 0.0855], ["In", 0.4947, 0.0079, 0.0899], ["In", 0.7477, 0.2556, 0.0856], ["In", 0.4984, 0.4977, 0.0858], ["In", 0.7551, 0.7456, 0.0899], ["P", 0.1388, 0.384, 0.0487], ["P", 0.3909, 0.1415, 0.0418], ["P", 0.1214, 0.8676, 0.0387], ["P", 0.3621, 0.6064, 0.0382], ["P", 0.6306, 0.3871, 0.0385], ["P", 0.8855, 0.1284, 0.0439], ["P", 0.6228, 0.8755, 0.0525], ["P", 0.8844, 0.6379, 0.0436], ["In", 0.9983, 0.2813, 0.0061], ["In", 0.2792, 0.986, 0.009], ["In", 0.9591, 0.7862, 0.9882], ["In", 0.2663, 0.4397, 0.9894], ["In", 0.5327, 0.2561, 0.9873], ["In", 0.7452, 0.0026, 0.0094], ["In", 0.5019, 0.7445, 0.0104], ["In", 0.7588, 0.5263, 0.994], ["O", 0.3424, 0.5009, 0.6273], ["O", 0.7432, 0.4085, 0.5576], ["O", 0.2698, 0.2004, 0.9039], ["O", 0.8958, 0.6563, 0.8696], ["Ga", 0.3072, 0.9681, 0.7183], ["Be", 0.4733, 0.387, 0.511], ["Ga", 0.0275, 0.5413, 0.7001], ["Ga", 0.6296, 0.0467, 0.7747], ["Be", 0.4946, 0.4803, 0.8495], ["Be", 0.8328, 0.9263, 0.5042], ["Be", 0.3743, 0.8084, 0.6481], ["O", 0.9495, 0.403, 0.835], ["O", 0.1319, 0.1136, 0.4726], ["O", 0.5551, 0.9138, 0.7748], ["Ga", 0.9487, 0.4524, 0.6136], ["Be", 0.1684, 0.1897, 0.9378], ["O", 0.9876, 0.5703, 0.7853], ["O", 0.5938, 0.117, 0.662], ["Be", 0.6991, 0.8417, 0.6594], ["O", 0.5296, 0.2656, 0.5205], ["Be", 0.7811, 0.5241, 0.7139], ["O", 0.6118, 0.3059, 0.9294], ["Be", 0.7043, 0.1425, 0.8339], ["O", 0.0352, 0.4035, 0.726], ["O", 0.717, 0.9028, 0.5288], ["O", 0.9533, 0.0393, 0.661], ["O", 0.204, 0.4868, 0.9349], ["O", 0.6975, 0.1198, 0.7343], ["O", 0.8637, 0.8681, 0.4651], ["O", 0.426, 0.9899, 0.8388], ["O", 0.6935, 0.5167, 0.7477], ["O", 0.2142, 0.0681, 0.9569], ["O", 0.1615, 0.0143, 0.709], ["Ga", 0.4604, 0.4395, 0.596], ["O", 0.4611, 0.2358, 0.8666], ["O", 0.4428, 0.0674, 0.922], ["O", 0.1655, 0.1753, 0.8232], ["Be", 0.0648, 0.4321, 0.5261], ["O", 0.1715, 0.3897, 0.7964], ["Ga", 0.576, 0.6486, 0.646], ["Be", 0.4607, 0.8988, 0.8082], ["O", 0.8421, 0.5628, 0.6149], ["Ga", 0.4169, 0.162, 0.5358], ["Ga", 0.6797, 0.6279, 0.7914], ["Ga", 0.6591, 0.2701, 0.5521], ["Ga", 0.0153, 0.4051, 0.7822], ["Ga", 0.9088, 0.9455, 0.6198], ["Ga", 0.2094, 0.4436, 0.8464], ["O", 0.3526, 0.5955, 0.7547], ["O", 0.6126, 0.0925, 0.9803], ["O", 0.1189, 0.2924, 0.9589], ["O", 0.6501, 0.0681, 0.4662], ["Be", 0.0984, 0.8818, 0.8286], ["Be", 0.9371, 0.0956, 0.5475], ["O", 0.5588, 0.4015, 0.8165], ["Ga", 0.9264, 0.5867, 0.9185], ["O", 0.0341, 0.8803, 0.9361], ["O", 0.3936, 0.9196, 0.6745], ["O", 0.4908, 0.7678, 0.6272], ["O", 0.0602, 0.8877, 0.6179], ["Be", 0.6473, 0.7835, 0.5332], ["O", 0.6825, 0.7025, 0.8905], ["O", 0.2122, 0.9321, 0.8134], ["O", 0.139, 0.343, 0.8798], ["Be", 0.2972, 0.0235, 0.5952], ["O", 0.3253, 0.8672, 0.6018], ["Ga", 0.721, 0.2332, 0.9019], ["O", 0.3705, 0.265, 0.7742], ["O", 0.9237, 0.0206, 0.5106], ["O", 0.2796, 0.8349, 0.7435], ["Be", 0.1572, 0.5861, 0.912], ["O", 0.8668, 0.376, 0.9873], ["O", 0.8489, 0.6713, 0.9545], ["O", 0.6123, 0.7318, 0.4819], ["O", 0.8725, 0.3011, 0.7786], ["O", 0.1696, 0.5861, 0.8648], ["O", 0.3161, 0.6957, 0.6699], ["O", 0.2147, 0.9971, 0.5558], ["Be", 0.6006, 0.6166, 0.8742], ["Be", 0.133, 0.3177, 0.7132], ["O", 0.0707, 0.1365, 0.9023], ["Be", 0.797, 0.5997, 0.6587], ["Ga", 0.2024, 0.6252, 0.5156], ["O", 0.3764, 0.215, 0.6675], ["Ga", 0.9317, 0.1993, 0.6611], ["O", 0.564, 0.3014, 0.7108], ["Ga", 0.6245, 0.0297, 0.519], ["Ga", 0.5943, 0.4566, 0.7073], ["Ga", 0.1064, 0.9989, 0.6576], ["Be", 0.707, 0.9551, 0.8954], ["Ga", 0.5256, 0.9964, 0.6881], ["O", 0.8661, 0.2441, 0.9183], ["O", 0.7865, 0.5205, 0.4786], ["Be", 0.376, 0.5806, 0.6628], ["O", 0.1736, 0.3056, 0.6069], ["O", 0.7451, 0.5164, 0.8247], ["O", 0.942, 0.2944, 0.6192], ["O", 0.3836, 0.7955, 0.809], ["O", 0.0131, 0.4111, 0.5664], ["O", 0.3407, 0.6646, 0.4939], ["Be", 0.5939, 0.8271, 0.7418], ["O", 0.7386, 0.2805, 0.845], ["Ga", 0.1998, 0.4389, 0.6353], ["Ga", 0.837, 0.9086, 0.8222], ["O", 0.6278, 0.8802, 0.6989], ["Ga", 0.6621, 0.5867, 0.4982], ["Ga", 0.2209, 0.2207, 0.6519], ["O", 0.2242, 0.3657, 0.6832], ["Be", 0.6412, 0.4349, 0.9185], ["Ga", 0.1202, 0.9918, 0.9178], ["O", 0.3951, 0.4195, 0.548], ["O", 0.5813, 0.1504, 0.8116], ["Be", 0.3108, 0.0751, 0.9178], ["Be", 0.1644, 0.2154, 0.8699], ["O", 0.4343, 0.0687, 0.7289], ["O", 0.882, 0.5925, 0.6972], ["Ga", 0.4188, 0.2306, 0.7224], ["Be", 0.4463, 0.8133, 0.5866], ["Ga", 0.5041, 0.0883, 0.8713], ["Be", 0.2939, 0.3882, 0.5199], ["O", 0.7508, 0.924, 0.6258], ["O", 0.7689, 0.2589, 0.5052], ["Be", 0.145, 0.6967, 0.8433], ["Be", 0.1042, 0.3909, 0.9238], ["O", 0.2772, 0.2262, 0.5212], ["Be", 0.6851, 0.3981, 0.8268], ["O", 0.5369, 0.6135, 0.8294], ["Ga", 0.8973, 0.5481, 0.831], ["O", 0.7159, 0.4919, 0.6742], ["O", 0.2536, 0.9819, 0.8897], ["O", 0.3648, 0.4312, 0.8601], ["Ga", 0.4871, 0.1865, 0.6284], ["Ga", 0.8459, 0.1849, 0.7445], ["O", 0.1881, 0.4682, 0.5215], ["Be", 0.2931, 0.97, 0.8466], ["O", 0.7982, 0.8837, 0.8748], ["O", 0.154, 0.7185, 0.5552], ["O", 0.077, 0.2056, 0.6831], ["Be", 0.2188, 0.2605, 0.7862], ["Ga", 0.7187, 0.5472, 0.5819], ["O", 0.0367, 0.1792, 0.5551], ["O", 0.3924, 0.859, 0.4587], ["Be", 0.7402, 0.0265, 0.5908], ["Be", 0.0602, 0.7816, 0.9077], ["O", 0.8658, 0.0534, 0.5833], ["Be", 0.9552, 0.1901, 0.8894], ["O", 0.5502, 0.3086, 0.6026], ["Ga", 0.4546, 0.7682, 0.4967], ["O", 0.6707, 0.086, 0.8803], ["Ga", 0.0287, 0.1041, 0.8085], ["O", 0.7051, 0.6631, 0.5458], ["Be", 0.6676, 0.1978, 0.6964], ["Ga", 0.7135, 0.7617, 0.9438], ["O", 0.8086, 0.874, 0.9742], ["O", 0.1567, 0.7254, 0.7983], ["O", 0.1005, 0.8014, 0.8654], ["Be", 0.2572, 0.8231, 0.7909], ["O", 0.4193, 0.891, 0.983], ["O", 0.0651, 0.5153, 0.6454], ["O", 0.6295, 0.9005, 0.9271], ["O", 0.9796, 0.4445, 0.9231], ["O", 0.4689, 0.033, 0.5104], ["O", 0.6589, 0.1103, 0.5668], ["O", 0.58, 0.7074, 0.757], ["O", 0.1782, 0.2242, 0.744], ["O", 0.4042, 0.1092, 0.589], ["O", 0.7738, 0.756, 0.8128], ["Ga", 0.8344, 0.4007, 0.5087], ["O", 0.8082, 0.2334, 0.6914], ["Be", 0.875, 0.2915, 0.8271], ["O", 0.9889, 0.9487, 0.8171], ["O", 0.0682, 0.6676, 0.9294], ["Ga", 0.5242, 0.9795, 0.957], ["Be", 0.7833, 0.7434, 0.8636], ["Ga", 0.4783, 0.2729, 0.8131], ["O", 0.7154, 0.7111, 0.6549], ["O", 0.1186, 0.6441, 0.7259], ["O", 0.6285, 0.6678, 0.977], ["Be", 0.0987, 0.1314, 0.7262], ["O", 0.9821, 0.4168, 0.4913], ["O", 0.2183, 0.0723, 0.6307], ["O", 0.9304, 0.1769, 0.8441], ["Ga", 0.1781, 0.8521, 0.5774], ["O", 0.5642, 0.5002, 0.8902], ["Be", 0.0841, 0.65, 0.7712], ["Ga", 0.1574, 0.1201, 0.5271], ["O", 0.7627, 0.4659, 0.93], ["O", 0.9851, 0.1107, 0.7534], ["Ga", 0.27, 0.6896, 0.7232], ["Ga", 0.3734, 0.3231, 0.9027], ["Be", 0.047, 0.2852, 0.5852], ["O", 0.7616, 0.0402, 0.8067], ["O", 0.4944, 0.5589, 0.6818], ["O", 0.5129, 0.8043, 0.5469], ["O", 0.123, 0.6471, 0.4677], ["Ga", 0.4473, 0.6694, 0.7873], ["O", 0.3626, 0.3737, 0.4756], ["O", 0.5451, 0.4891, 0.4937], ["Be", 0.8699, 0.379, 0.9398], ["O", 0.5738, 0.5481, 0.6025], ["O", 0.3944, 0.3452, 0.9578]]}, "definitions": "The barrier for holes is the channel's valence edge less the insulator's, and that for electrons is the insulator's conduction edge less the channel's. By our own rule, the glass's valence edge passes over one filled level for every 20 anions, which in oxides usually puts it 0.2 to 0.7 eV under the highest, and with nitrogen can put it further. Its conduction edge passes over up to as many empty levels that are spread over fewer than ten atoms.", "run_times": ["r²SCAN and HSE06 on the channel's crystal in our DFT code (8 atoms): 28 s on 16 vCPUs (AMD EPYC).", "melt, quench and vibrations of the glass with PET-MAD, 6 runs (135 atoms): 3,420 to 3,479 s each on 4 vCPUs (AMD EPYC).", "r²SCAN relaxation of the glass in our DFT code, 6 runs (135 atoms): 154 to 451 s each on 16 vCPUs (AMD EPYC).", "levels of the glass in our DFT code, once with HSE06 and twice with dielectric-dependent PBE0, 6 runs (135 atoms): 289 to 646 s each on 16 vCPUs (AMD EPYC, Intel Xeon).", "melt and quench of the insulator on the channel with PET-MAD, 10 runs (289 atoms): 1,224 to 2,544 s each on 16 vCPUs (AMD EPYC).", "r²SCAN relaxation of the stack in our DFT code, 10 runs (289 atoms): 226 to 557 s each on 16 vCPUs (AMD EPYC, Intel Xeon)."]}